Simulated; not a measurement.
{"formula": "ScMg", "space_group": "Pm-3m", "property": "plasma frequency and Fermi velocity", "method": {"name": "r²SCAN", "program": "The DFT code and BoltzTraP2 26.3.1", "known_error": "In our tests on 28 metals, its plasma frequencies missed the measured ones by 13% in the median and were mostly too high, most of all in the magnets Fe and FeSn, at 1.7 and 2.6 times the measured."}, "notes": ["BoltzTraP2 interpolated the bands from 384 irreducible k-points. The sums over the Fermi surface are at 300 K, without spin–orbit coupling. The plasma frequency is Drude's, unscreened. All electrons are taken to have one mean free path λ, which isn't calculated. Correlations that make electrons heavier are left out.", "These are the figures of the magnetic order that is given, and can change much with that order."], "caution": "The crystal's structure or ground state is in some doubt; see the notes after the results.", "values": {"plasma_frequency_eV": 4.06, "rms_fermi_velocity_1e5_m_per_s": 3.79, "resistivity_times_mean_free_path_1e-16_ohm_m2": 12.9}, "structure": {"cell": {"a": 3.598}, "sites": [["Sc", "1a", 0, 0, 0], ["Mg", "1b", 0.5, 0.5, 0.5]], "relaxed_in": "r²SCAN", "starting_structure": "a calculated one from the Open Quantum Materials Database"}, "ground_state": {"method": "r²SCAN", "program": "dft", "energy_above_hull_meV_per_atom": 0, "magnetic_order": "antiferromagnetic", "kind_of_order_is_decided_in_this_method": false}, "notes_on_the_results": {"notes": ["On their own k-mesh, these sums have 1.02 states per eV and atom at the Fermi level.", "The remaining notes are on the crystal's structure and ground state.", "The crystal's relaxation began in space group Pmma with 4 atoms in the primitive cell, and ended within 0.03 Å of the higher symmetry of space group Pm-3m.", "The magnetic order is undecided, since the lowest states are too close to rank with confidence. DFT often gives a metal weak moments that the real one lacks, so this one's may not be real.", "In its magnetic order, a distortion strains the crystal by up to 0.7%, which is averaged out in the structure that is given."]}, "run_times": {"this_property": ["r²SCAN single point with band energies, 3 runs (4 atoms, 2,250 k-points, spin-polarised): from 8 s (bands at 150 k-points) to 32 s (bands at 320 k-points) on 16 vCPUs, summing to 55 s.", "BoltzTraP2, band interpolation and Boltzmann transport, 2 runs (4 atoms, 10 bands): 6 s (150 irreducible k-points) and 6 s (384 irreducible k-points) on 4 vCPUs (AMD EPYC).", "Together these used 15 vCPU-minutes."]}}